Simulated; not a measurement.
{"formula": "Bi4Cu3V2O14", "space_group": "P-1", "property": "magnetic ground state among collinear orders", "method": {"name": "r²SCAN+U (U = 3 eV on Cu and 1 eV on V)", "program": "dft", "known_error": "It can choose the wrong order, or give one to a crystal that really has none, and on three antiferromagnets of divalent Cu in our tests, r²SCAN with a U made the strongest coupling 1.3 to 1.9 times the measured one. Its competing phases and elements may have used any of our builds. Put on one zero, their energies agreed within 0.13 meV per atom in nine of ten, but about one magnetic run in fifty ended in another state."}, "notes": ["The moments are spins alone, and a site's is that within a sphere whose radius is about 0.4 of its atom's shortest bond.", "A label such as Cu1 counts that element's sites, in the structure's order.", "The values with spin–orbit coupling rest on a further run, with no atom moved and the spins started along c. All the others leave it out.", "In our tests on ten oxides and oxychlorides of divalent Cu, the gap in r²SCAN with a U missed measured ones by 0.4 eV on average, and was from 1.0 too narrow to 0.4 too wide.", "Where Cu is beyond divalent, the gap and the moments can be false: r²SCAN with a U gave both to LaCuO₃, whose films are paramagnetic metals (Wang et al., arXiv:2504.07369, 2025)."], "caution": "Some of these results are doubtful; see the notes after them.", "structure": {"cell": {"a": 5.315, "b": 8.095, "c": 7.97, "alpha": 105.33, "beta": 109.78, "gamma": 90.07}, "sites": [["Bi", "2i", 0.0922, 0.7001, 0.2032], ["Bi", "2i", 0.4096, 0.6368, 0.8439], ["Cu", "1a", 0, 0, 0], ["Cu", "2i", 0.4195, 0.0223, 0.7794], ["V", "2i", 0.1694, 0.2466, 0.4272], ["O", "2i", 0.1442, 0.8435, 0.6112], ["O", "2i", 0.1212, 0.4053, 0.318], ["O", "2i", 0.2194, 0.1435, 0.9282], ["O", "2i", 0.2461, 0.4951, -0.0014], ["O", "2i", 0.2646, 0.8309, 0.0427], ["O", "2i", 0.3269, 0.3282, 0.6652], ["O", "2i", 0.3416, 0.0917, 0.339]], "relaxed_in": "r²SCAN+U (U = 3 eV on Cu and 1 eV on V)", "starting_structure": "a calculated one from the Alexandria database"}, "values": {"magnetic_order": "antiferromagnetic", "kind_of_order_is_decided_in_this_method": true, "net_moment_μB_per_formula_unit": 0.0, "site_moments_μB": {"Cu1": [0.68, -0.68], "Cu2": [0.68, -0.68], "O1": [0.04, -0.04], "O5": [0.14, -0.14], "O7": [0.04, -0.04]}, "with_spin_orbit": {"sizes_of_spin_moments_μB": {"Cu": 0.68}}, "without_it_on_the_same_k_points": {"sizes_of_spin_moments_μB": {"Cu": 0.68}}, "list_of_orders": [{"order": "the ground state's order (spins opposed in none of the Cu1–Cu2 pairs at 3.03 Å, all at 3.29 Å, none of the Cu2–Cu2 pairs at 4.74 Å and all at 7.52 Å)", "energy_meV_per_magnetic_atom": -6.0}, {"order": "spins opposed in none of the Cu1–Cu2 pairs at 3.03 Å, all at 3.29 Å, none of the Cu2–Cu2 pairs at 4.74 Å and none at 7.52 Å", "energy_meV_per_magnetic_atom": -5.9}, {"order": "spins opposed in none of the Cu1–Cu2 pairs at 3.03 Å, all at 3.29 Å, all of the Cu2–Cu2 pairs at 4.74 Å and all at 7.52 Å", "energy_meV_per_magnetic_atom": -5.9}, {"order": "spins opposed in all of the Cu1–Cu2 pairs at 3.03 Å, all at 3.29 Å, none of the Cu2–Cu2 pairs at 4.74 Å and all at 7.52 Å", "energy_meV_per_magnetic_atom": -1.5}, {"order": "parallel spins", "energy_meV_per_magnetic_atom": 0}]}, "ground_state": {"method": "r²SCAN+U", "program": "dft", "energy_above_hull_meV_per_atom": 0}, "notes_on_the_results": {"notes": ["By their coarse meshes of k-points, the list's energies can be several meV off.", "The crystal's relaxation moved far from the starting structure.", "Spins are parallel out to 3.02 Å, and opposed in all of the Cu1–Cu2 pairs at 3.30 Å and in all of the Cu2–Cu2 pairs at 3.44 Å. The spins form (1 0 −1) layers 1.4 to 1.8 Å apart, three up and three down.", "This is the lowest state found from 18 collinear starts. The list's distances and energies, per Cu, are from rougher runs with fewer k-points, on the structure relaxed from parallel spins. With the two compared states relaxed and with the full k-points, this state lies 6.5 meV per Cu below parallel spins. The list leaves out further states, from −5.8 up.", "The electrons with a U may settle in several states, and this is the lowest that a search found in this cell."]}}